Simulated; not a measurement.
{"formula": "CoC4N6", "space_group": "Pnnm", "property": "effective masses", "method": {"name": "r²SCAN without spin–orbit coupling or phonons, as the bare bands' conductivity masses, averaged over each edge's carriers at 300 K", "program": "The DFT code and BoltzTraP2 26.3.1", "known_error": "We have no test on magnets or on bands as narrow as its holes', whose masses depend strongly on the functional, and whose real carriers often hop as small polarons."}, "notes": ["A carrier's mass is the harmonic mean over directions.", "The distance to the next band is the least at one k-point, among the states within 0.1 eV of the edge.", "A density-of-states mass is that of one band with both spins which would hold as many carriers.", "The moments are held in their order, which a real crystal may have lost at 300 K. Another order, even of nearly the same energy, can halve or double a heavy mass.", "Coordinates of k are in the reciprocal axes of the conventional cell.", "The remaining notes are on the crystal's structure and ground state.", "r²SCAN can choose the wrong magnetic order, or give one to a crystal that really has none."], "caution": "Some of these results are doubtful; see the notes after them.", "values": {"electron_mass_mₑ": 2.6, "electron_masses_by_direction_mₑ": {"along c": 1.7, "along b": 3.2, "along a": 4.0}, "electron_density_of_states_mass_mₑ": 2.6, "effective_density_of_conduction_states_at_300_K_per_cm3": 1e+20, "conduction_bottom_at": "near k = (0, 0, 0.25)", "distance_to_the_next_conduction_band_of_its_spin_eV": 0.09, "distance_to_the_conduction_bottom_of_the_other_spin_eV": 2.83, "hole_mass_mₑ": 5.8, "hole_masses_by_direction_mₑ": {"along c": 2.9, "along a": 11, "along b": 12}, "hole_density_of_states_mass_mₑ": 8.8, "effective_density_of_valence_states_at_300_K_per_cm3": 6.6e+20, "valence_top_at": "zone-boundary point k = (0, 0.5, 0.5)", "distance_to_the_next_valence_band_of_its_spin_eV": 0.0, "distance_to_the_valence_top_of_the_other_spin_eV": 0.68}, "structure": {"cell": {"a": 6.029, "b": 7.057, "c": 7.38}, "sites": [["Co", "2a", 0, 0, 0], ["C", "8h", 0.2516, 0.3392, 0.1529], ["N", "4g", 0.1837, 0.2664, 0], ["N", "8h", 0.1964, 0.8945, 0.205]], "relaxed_in": "r²SCAN", "starting_structure": "a measured one from the Crystallography Open Database"}, "ground_state": {"method": "r²SCAN", "program": "dft", "energy_above_hull_meV_per_atom": 333, "magnetic_order": "ferromagnetic"}, "notes_on_the_results": {"notes": ["Two bands of one spin meet at the valence top.", "HSE06 puts the conduction bottom near k = (0, 0, 0.33), so the electrons' masses may differ from these.", "HSE06 puts the valence top at zone-boundary point k = (0, 0, 0.5), so the holes' masses may differ from these.", "The gap of these bands, 1.33 eV, is well under HSE06's, 3.98, but HSE06 can overstate the gaps of such compounds, so either may be the nearer.", "The remaining notes are on the crystal's structure and ground state.", "Without a U, the gap in r²SCAN of a compound with moments on an open d shell can be several times too narrow."]}, "run_times": {"this_property": ["r²SCAN single point with band energies, 7 runs (22 atoms, 120 k-points, spin-polarised): from 15 s (bands at 39 k-points) to 53 s (bands at 320 k-points) on 16 vCPUs (AMD EPYC), summing to 4.0 min.", "BoltzTraP2, band interpolation and Boltzmann transport (22 atoms, 6 bands, 624 irreducible k-points): 14 s on 4 vCPUs (AMD EPYC).", "Together these used 64 vCPU-minutes."]}}